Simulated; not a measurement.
{"formula": "SrMn2As2", "space_group": "I4/mmm", "property": "phonon spectrum", "method": {"name": "harmonic phonons by finite displacements in r²SCAN", "program": "The DFT code for the forces and phonopy 4.13 for the interpolation, with our own scripts for the force constants and sums", "known_error": "In our tests of r²SCAN on magnetic insulators, mostly with a U, the highest optical frequency at Γ, without any longitudinal shift, was typically 1% from the measured one and at worst 35% (17 crystals), and the entropy, which lacks the spins' part, up to 22% too low (4)."}, "notes": ["The force constants are from frozen waves at 4 distinct wavevectors, on a superlattice that is at least 8 Å across.", "The LO–TO splitting is from Born charges and ε∞ found by perturbation theory with PBEsol+U, on the crystal as relaxed in PBEsol+U, with a U of 3.9 eV on Mn, so the longitudinal modes and the highest frequency are less sure than the rest.", "The optical frequencies at Γ are without the shift of the longitudinal modes.", "On a superlattice under 10 Å across the displacements may be off by 5% or more, since it has few of the long waves on which they rest.", "The sums over the modes are given whether or not the crystal survives to each temperature, and leave out anharmonicity, thermal expansion and the spins' part.", "An instability between the calculated wavevectors could be missed, as could a weak one to a uniform strain.", "The Debye temperature is that of a Debye spectrum with the same mean frequency, and can lie far from the usual one, which rests on the sound waves.", "The dispersion's lines are in the reciprocal axes of the conventional cell, and run from Γ up to the wave that doubles the primitive cell. A point with * is interpolated, which is least sure for the lowest branches, and can make a real mode imaginary. At ζ = 0 the longitudinal modes have their shift for that direction. On a superlattice under 10 Å across, a low mode with * can be off by half or more, as one was in our test of HfVGe.", "Wavevectors q are in the reciprocal axes of the conventional cell.", "The remaining notes are on the crystal's structure and ground state.", "r²SCAN can choose the wrong magnetic order, or give one to a crystal that really has none."], "caution": "The crystal's structure or ground state is in some doubt; see the notes after the results.", "structure": {"cell": {"a": 4.085, "c": 13.083}, "sites": [["Sr", "2a", 0, 0, 0], ["Mn", "4d", 0, 0.5, 0.25], ["As", "4e", 0, 0, 0.3651]], "relaxed_in": "r²SCAN", "starting_structure": "a calculated one from the Open Quantum Materials Database"}, "values": {"has_imaginary_modes": false, "highest_frequency_cm-1": 254, "optical_frequencies_at_gamma_cm-1": [74, 74, 98, 113, 113, 162, 184, 215, 215, 229, 229, 244], "highest_longitudinal_frequency_at_gamma_cm-1": 249, "frequencies_at_zone_boundary_cm-1": {"q = (0, 0, 1)": [27, 27, 58, 58, 87, 103, 117, 117, 165, 172, 215, 215, 229, 229, 254], "q = (1/2, 0, 1/2)": [58, 72, 82, 82, 89, 94, 119, 155, 160, 199, 199, 219, 220, 229, 238], "q = (1/2, 1/2, 0)": [70, 84, 88, 103, 103, 110, 131, 157, 159, 169, 170, 213, 213, 245, 254]}, "dispersion_cm-1": {"(ζ, 0, 0)": {"ζ = 0": [0, 0, 0, 74, 94, 98, 113, 113, 162, 184, 215, 229, 229, 243, 244], "ζ = 1/4*": [40, 45, 76, 80, 88, 100, 108, 132, 165, 182, 216, 221, 226, 238, 239], "ζ = 1/2*": [59, 72, 78, 86, 89, 95, 120, 153, 161, 197, 200, 219, 220, 230, 237], "ζ = 3/4*": [56, 58, 63, 71, 94, 105, 112, 138, 163, 169, 216, 223, 225, 226, 246], "ζ = 1": [27, 27, 58, 58, 87, 103, 117, 117, 165, 172, 215, 215, 229, 229, 254]}, "(ζ, ζ, 0)": {"ζ = 0": [0, 0, 0, 74, 94, 98, 113, 113, 162, 184, 215, 229, 229, 243, 244], "ζ = 1/8*": [28, 40, 57, 77, 92, 97, 117, 118, 162, 182, 215, 223, 230, 241, 242], "ζ = 1/4*": [53, 72, 81, 86, 95, 107, 121, 131, 160, 178, 206, 214, 225, 239, 244], "ζ = 3/8*": [70, 76, 86, 98, 101, 117, 127, 147, 158, 171, 184, 214, 217, 243, 250], "ζ = 1/2": [70, 84, 88, 103, 103, 110, 131, 157, 159, 169, 170, 213, 213, 245, 254]}, "(0, 0, ζ)": {"ζ = 0": [0, 0, 0, 74, 74, 113, 113, 132, 162, 184, 215, 215, 229, 229, 249], "ζ = 1/4*": [9, 9, 26, 72, 72, 114, 114, 130, 162, 182, 215, 215, 229, 229, 249], "ζ = 1/2*": [17, 17, 51, 67, 67, 115, 115, 124, 163, 177, 215, 215, 229, 229, 251], "ζ = 3/4*": [24, 24, 61, 61, 73, 113, 116, 116, 164, 174, 215, 215, 229, 229, 253], "ζ = 1": [27, 27, 58, 58, 87, 103, 117, 117, 165, 172, 215, 215, 229, 229, 254]}}, "density_of_states": {"bin_width_cm-1": 20, "percent_of_modes": [0, 1, 4, 15, 12, 12, 5, 7, 9, 4, 11, 12, 7]}, "mean_frequency_cm-1": 147, "mean_frequency_by_element_cm-1": {"Sr": 85, "Mn": 175, "As": 149}, "debye_temperature_of_the_mean_frequency_K": 282, "widest_gap_cm-1": 0, "zero_point_energy_meV_per_atom": 27.3, "vibrational_free_energy_meV_per_atom": {"50 K": 27, "100 K": 22, "200 K": 0, "298 K": -33, "600 K": -178, "1000 K": -431}, "vibrational_entropy_J_per_K_mol_atoms": {"50 K": 4.7, "100 K": 13.7, "200 K": 27.7, "298 K": 37.0, "600 K": 54.0, "1000 K": 66.6}, "isochoric_heat_capacity_J_per_K_mol_atoms": {"50 K": 8.9, "100 K": 17.2, "200 K": 22.4, "298 K": 23.8, "600 K": 24.6, "1000 K": 24.8}, "isochoric_specific_heat_at_298_K_J_per_g_K": 0.342, "mean_on_site_force_constant_N_per_m": {"Sr": 40, "Mn": 112, "As": 115}, "rms_displacement_along_one_axis_at_298_K_Å": {"Sr": 0.122, "Mn": 0.1, "As": 0.098}, "rms_displacement_along_one_axis_at_0_K_Å": {"Sr": 0.05, "Mn": 0.047, "As": 0.043}, "rms_displacement_by_axis_at_298_K_Å": {"Sr": {"c": 0.129, "perpendicular to c": 0.119}, "Mn": {"c": 0.11, "perpendicular to c": 0.095}, "As": {"c": 0.096, "perpendicular to c": 0.099}}}, "measured": ["Measured on SrMn2As2 (trigonal CaAl2Si2-type, P-3m1): Debye temperature 303 K (single crystal, calorimetric, heat capacity)."], "ground_state": {"method": "r²SCAN", "program": "dft", "energy_above_hull_meV_per_atom": 0, "magnetic_order": "antiferromagnetic"}, "notes_on_the_results": {"notes": ["The zone's boundary is listed only where a wave doubles the cell. The softest mode there has 56% of its kinetic energy on As and 44% on Mn, and moves the atoms mostly perpendicular to c.", "The spectrum has no gap wider than 6 cm⁻¹.", "The forces are those of its calculated antiferromagnetic order at 0 K.", "The remaining notes are on the crystal's structure and ground state.", "Without a U, the gap in r²SCAN of a compound with moments on an open d shell can be several times too narrow."]}, "run_times": {"this_property": ["r²SCAN single point (5 atoms, 512 k-points, spin-polarised): 26 s on 4 vCPUs (AMD EPYC).", "r²SCAN single point, 17 runs (spin-polarised): from 20 s (5 atoms, 512 k-points) to 50 s (10 atoms, 256 k-points) on 16 vCPUs, summing to 10 min.", "PBEsol+U single point, 3 runs (5 atoms, spin-polarised): from 7 s (100 k-points) to 13 s (512 k-points) on 4 vCPUs (AMD EPYC), summing to 32 s.", "PBEsol+U relaxation (5 atoms, 147 k-points, spin-polarised, 5 steps): 13 s on 4 vCPUs (AMD EPYC).", "PBEsol+U single point with band energies, 4 runs (5 atoms, 400 k-points, spin-polarised): from 11 s (bands at 11 k-points) to 22 s (bands at 112 k-points) on 4 vCPUs (AMD EPYC), summing to 59 s.", "PBEsol+U DFPT permittivity and Born charges with their ground state (5 atoms, 243 k-points, 576-point k-mesh for the density and further k-points of its own for the field's response, spin-polarised): 32 s on 16 vCPUs (AMD EPYC).", "phonopy, phonon spectrum and thermal properties from given force constants (5 atoms): 2 s on 4 vCPUs (AMD EPYC).", "phonopy, phonon density of states from given force constants (5 atoms): 1 s on 4 vCPUs (AMD EPYC).", "phonopy, phonon dispersion from given force constants (5 atoms): 2 s on 4 vCPUs (AMD EPYC).", "Together these used 3.1 vCPU-hours."]}}